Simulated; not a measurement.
{"material": "Sn(100) on BP(110) (zinc blende structure)", "family": "metal films on covalent crystals", "design": {"metal": "Sn(100)", "substrate": "BP(110)"}, "interface": "Sn(100) on BP(110) (zinc blende structure)", "metal_structure": "β-tin", "model": "A clean film on a clean face, at 0 K. It is strained to a common cell with at least six of its atoms to a layer, and never to a smaller one or a multiple of that, even where the two lattices match, so it usually meets the face at many different sites. The work of adhesion is the work to part them, or twice the metal's surface energy if that is less. The contact angle follows from it by the Young–Dupré equation.", "method": "r²SCAN+rVV10 with PAW at 450 eV, in the DFT code. The learned potential PET-MAD searched for the face's reconstruction and the film's placing, and DFT relaxed the lowest that it found, with the ceramic's lower half held and the film's outer layers rigid. There is no dipole correction. Each material's crystal and surface energy, and an insulator's band edges, were calculated once beforehand, and aren't among this design's timed runs.", "check_against_measurements": {"summary": "This method failed its check. The work of adhesion was compared with published wetting, mostly read at second hand. Nearly all is of liquid drops, whose works were divided by 0.78, the median ratio of the liquids' measured tensions to the calculated surface energies. On 27 pairs, changes were 0.65 J/m² off, where 0.45 was allowed and predicting none gives 0.61, and the values were 0.7 J/m² too high on average, perhaps because the measured faces were oxidised. Changes of metal on one crystal were 0.44 off, against 0.70, and changes of crystal 0.92, against 0.36. The angle was not scored, and the height and the barrier are unchecked. Only six of the listed crystals were compared, and no film of Sb, Bi or a compound.", "properties": {}}, "known_limit": "The work to part is the strained film's, while the metal's surface energy is the unstrained one. The contact angle, the cap on the work of adhesion and any interface energy therefore mix the two, and may be biased where the strain changes the film's area by over 5%, as it does in this cell. The size of that bias wasn't calculated.", "work_of_adhesion_J_per_m2": 1.07, "work_to_part_J_per_m2": 1.07, "work_to_part_before_sides_relax_J_per_m2": 2.06, "work_to_part_by_PET_MAD_J_per_m2": 0.79, "given_back_as_sides_relax_J_per_m2": {"film": 0.3, "ceramic": 0.69}, "contact_angle_degrees": 36, "metal_surface_energy_J_per_m2": 0.59, "ceramic_surface_energy_mean_of_both_faces_J_per_m2": 2.31, "first_layer_above_highest_ceramic_atom_angstrom": 2.31, "first_layer_to_nearest_ceramic_atom": {"Sn–B": {"least_angstrom": 2.41, "mean_angstrom": 2.89, "film_atoms": 10, "film_atoms_near_the_least": 5, "near_means_within_angstrom": 0.35}, "Sn–P": {"least_angstrom": 2.65, "mean_angstrom": 2.92, "film_atoms": 10, "film_atoms_near_the_least": 6, "near_means_within_angstrom": 0.35}}, "in_the_top_angstrom_of_a_cell_of_the_bare_face": "1 P and 1 B", "area_angstrom2": 87.1, "film_principal_strains": [-0.0052, -0.0544], "angle_as_laid_between_film_shortest_in_plane_bond_and_face_shortest_repeat_degrees": 38.9, "k_mesh": [5, 2, 1], "electron_barrier_with_HSE06_edges_eV": 1.31, "ceramic_HSE06_gap_on_its_mesh_eV": 1.99, "barrier_range_over_the_middle_atoms_eV": 0.32, "barrier_definition": "The bulk's HSE06 conduction edge, lined up on the electrostatic potential at the slab's middle atoms, less the slab's r²SCAN+rVV10 Fermi level. The range is the span of those atoms' line-ups. That span is between single sites of a thin, relaxed slab, and isn't the mean's error. In 173 test designs the innermost atoms alone moved the mean by at most about 0.25 eV.", "bulk_HSE06_and_r2SCAN_edges_seconds_on_16_CPUs": 7, "structure_relaxed_by_PET_MAD": {"cell_angstrom": [[3.203, 4.53, 0.0], [-12.813, 9.06, 0.0], [0.0, 0.0, 30.691]], "elements": ["B", "B", "B", "B", "B", "B", "P", "P", "P", "P", "P", "P", "B", "B", "B", "B", "B", "B", "P", "P", "P", "P", "P", "P", "B", "B", "B", "B", "B", "B", "P", "P", "P", "P", "P", "P", "B", "B", "B", "B", "B", "B", "P", "P", "P", "P", "P", "P", "B", "B", "B", "B", "B", "B", "P", "P", "P", "P", "P", "P", "B", "B", "B", "B", "B", "B", "P", "P", "P", "P", "P", "P", "Sn", "Sn", "Sn", "Sn", "Sn", "Sn", "Sn", "Sn", "Sn", "Sn", "Sn", "Sn", "Sn", "Sn", "Sn", "Sn", "Sn", "Sn", "Sn", "Sn", "Sn", "Sn", "Sn", "Sn", "Sn", "Sn", "Sn", "Sn", "Sn", "Sn", "Sn", "Sn", "Sn", "Sn", "Sn", "Sn", "Sn", "Sn", "Sn", "Sn"], "positions_angstrom": [[-8.008, 11.075, 5.973], [-4.804, 6.545, 5.973], [-8.008, 6.545, 5.973], [-1.601, 6.545, 5.973], [-11.211, 11.075, 5.973], [-1.601, 2.015, 5.973], [-9.609, 10.131, 5.5], [-6.406, 5.601, 5.5], [-6.406, 10.131, 5.5], [-3.203, 5.601, 5.5], [0.0, 1.071, 5.5], [0.0, 5.601, 5.5], [-9.61, 9.059, 7.23], [-3.203, 9.059, 7.23], [-6.406, 9.059, 7.23], [-3.203, 4.529, 7.23], [-9.61, 13.589, 7.23], [0.0, 4.529, 7.23], [-11.211, 7.956, 7.231], [-4.805, 7.956, 7.231], [-8.008, 7.956, 7.231], [-4.805, 3.426, 7.231], [1.602, 3.426, 7.231], [-1.601, 3.426, 7.231], [-8.008, 11.325, 8.842], [-4.805, 6.795, 8.842], [-8.008, 6.795, 8.842], [-1.602, 6.795, 8.842], [1.602, 2.265, 8.842], [-1.602, 2.265, 8.842], [-9.61, 10.192, 8.842], [-6.406, 5.662, 8.842], [-6.406, 10.192, 8.842], [-3.203, 5.662, 8.842], [0.0, 1.132, 8.842], [0.0, 5.662, 8.842], [-9.613, 9.063, 10.438], [-6.404, 4.533, 10.43], [-6.41, 9.057, 10.451], [-3.188, 4.546, 10.457], [0.001, -0.009, 10.46], [-0.013, 4.525, 10.456], [-11.209, 7.92, 10.454], [-4.801, 7.93, 10.443], [-8.019, 7.935, 10.424], [-4.794, 3.415, 10.462], [1.597, 3.39, 10.464], [-1.606, 3.384, 10.449], [-8.0, 11.3, 12.06], [-4.802, 6.779, 12.036], [-8.023, 6.792, 11.991], [-1.607, 6.846, 12.105], [-11.21, 11.278, 12.059], [-1.606, 2.207, 12.028], [-9.595, 10.174, 12.058], [-6.425, 5.69, 12.002], [-6.406, 10.183, 12.083], [-3.181, 5.706, 12.069], [0.001, 1.106, 12.097], [-0.031, 5.676, 12.093], [-9.601, 9.018, 13.609], [-3.275, 9.131, 13.566], [-6.41, 8.974, 13.612], [-3.148, 4.555, 13.595], [-9.599, 13.528, 13.655], [-0.013, 4.342, 13.47], [-7.989, 12.445, 13.657], [-4.785, 7.928, 13.622], [-7.998, 7.891, 13.601], [-1.623, 8.109, 13.695], [1.618, 3.371, 13.672], [-1.651, 3.338, 13.609], [-9.534, 14.169, 15.99], [-11.991, 15.777, 15.99], [-14.622, 17.3, 16.375], [-16.885, 19.605, 15.338], [-20.261, 21.169, 16.417], [-12.122, 12.532, 16.312], [-15.08, 14.331, 15.808], [-17.52, 16.097, 16.206], [-19.412, 18.432, 16.049], [-22.506, 19.366, 15.617], [-9.834, 10.798, 19.234], [-12.433, 12.651, 19.348], [-15.007, 14.393, 19.197], [-17.56, 16.235, 19.282], [-20.07, 18.058, 19.148], [-9.284, 13.816, 19.185], [-11.834, 15.613, 19.263], [-14.387, 17.356, 19.382], [-16.959, 19.226, 19.293], [-19.477, 21.049, 19.353], [-9.741, 14.116, 22.257], [-12.304, 15.928, 22.257], [-14.866, 17.74, 22.257], [-17.429, 19.552, 22.257], [-19.991, 21.364, 22.257], [-11.983, 12.304, 22.257], [-14.546, 14.116, 22.257], [-17.108, 15.928, 22.257], [-19.671, 17.74, 22.257], [-22.234, 19.552, 22.257], [-10.062, 10.945, 25.191], [-12.624, 12.757, 25.191], [-15.187, 14.569, 25.191], [-17.749, 16.381, 25.191], [-20.312, 18.193, 25.191], [-9.1, 13.664, 25.191], [-11.663, 15.476, 25.191], [-14.226, 17.288, 25.191], [-16.788, 19.1, 25.191], [-19.351, 20.912, 25.191]]}, "structure_relaxed_by_DFT": {"cell_angstrom": [[3.203, 4.53, 0.0], [-12.813, 9.06, 0.0], [0.0, 0.0, 30.691]], "elements": ["B", "B", "B", "B", "B", "B", "P", "P", "P", "P", "P", "P", "B", "B", "B", "B", "B", "B", "P", "P", "P", "P", "P", "P", "B", "B", "B", "B", "B", "B", "P", "P", "P", "P", "P", "P", "B", "B", "B", "B", "B", "B", "P", "P", "P", "P", "P", "P", "B", "B", "B", "B", "B", "B", "P", "P", "P", "P", "P", "P", "B", "B", "B", "B", "B", "B", "P", "P", "P", "P", "P", "P", "Sn", "Sn", "Sn", "Sn", "Sn", "Sn", "Sn", "Sn", "Sn", "Sn", "Sn", "Sn", "Sn", "Sn", "Sn", "Sn", "Sn", "Sn", "Sn", "Sn", "Sn", "Sn", "Sn", "Sn", "Sn", "Sn", "Sn", "Sn", "Sn", "Sn", "Sn", "Sn", "Sn", "Sn", "Sn", "Sn", "Sn", "Sn", "Sn", "Sn"], "positions_angstrom": [[-8.008, 11.075, 5.973], [-4.804, 6.545, 5.973], [-8.008, 6.545, 5.973], [-1.601, 6.545, 5.973], [-11.211, 11.075, 5.973], [-1.601, 2.015, 5.973], [-9.609, 10.131, 5.5], [-6.406, 5.601, 5.5], [-6.406, 10.131, 5.5], [-3.203, 5.601, 5.5], [0.0, 1.071, 5.5], [0.0, 5.601, 5.5], [-9.61, 9.059, 7.23], [-3.203, 9.059, 7.23], [-6.406, 9.059, 7.23], [-3.203, 4.529, 7.23], [-9.61, 13.589, 7.23], [0.0, 4.529, 7.23], [-11.211, 7.956, 7.231], [-4.805, 7.956, 7.231], [-8.008, 7.956, 7.231], [-4.805, 3.426, 7.231], [1.602, 3.426, 7.231], [-1.601, 3.426, 7.231], [-8.008, 11.325, 8.842], [-4.805, 6.795, 8.842], [-8.008, 6.795, 8.842], [-1.602, 6.795, 8.842], [1.602, 2.265, 8.842], [-1.602, 2.265, 8.842], [-9.61, 10.192, 8.842], [-6.406, 5.662, 8.842], [-6.406, 10.192, 8.842], [-3.203, 5.662, 8.842], [0.0, 1.132, 8.842], [0.0, 5.662, 8.842], [-9.613, 9.062, 10.434], [-6.406, 4.535, 10.434], [-6.409, 9.058, 10.452], [-3.188, 4.549, 10.461], [0.003, -0.006, 10.46], [-0.012, 4.523, 10.457], [-11.208, 7.924, 10.449], [-4.802, 7.934, 10.442], [-8.018, 7.939, 10.423], [-4.794, 3.421, 10.464], [1.6, 3.396, 10.461], [-1.608, 3.389, 10.449], [-7.998, 11.306, 12.047], [-4.805, 6.784, 12.033], [-8.027, 6.795, 11.988], [-1.602, 6.854, 12.104], [-11.207, 11.284, 12.044], [-1.602, 2.209, 12.024], [-9.592, 10.18, 12.05], [-6.427, 5.695, 12.004], [-6.406, 10.188, 12.074], [-3.18, 5.713, 12.073], [0.006, 1.112, 12.087], [-0.027, 5.678, 12.092], [-9.6, 9.018, 13.601], [-3.28, 9.137, 13.576], [-6.412, 8.982, 13.611], [-3.142, 4.552, 13.596], [-9.591, 13.537, 13.642], [-0.008, 4.326, 13.46], [-7.993, 12.444, 13.649], [-4.789, 7.93, 13.611], [-7.997, 7.904, 13.59], [-1.622, 8.116, 13.694], [1.634, 3.37, 13.656], [-1.648, 3.333, 13.605], [-9.547, 14.225, 15.955], [-12.03, 15.816, 16.029], [-14.673, 17.362, 16.37], [-16.883, 19.642, 15.338], [-20.234, 21.217, 16.427], [-12.145, 12.58, 16.328], [-15.026, 14.354, 15.832], [-17.5, 16.095, 16.196], [-19.408, 18.478, 16.021], [-22.51, 19.453, 15.584], [-9.86, 10.797, 19.171], [-12.461, 12.683, 19.276], [-15.031, 14.401, 19.049], [-17.577, 16.264, 19.211], [-20.085, 18.068, 19.01], [-9.265, 13.779, 19.05], [-11.8, 15.601, 19.178], [-14.341, 17.316, 19.314], [-16.914, 19.2, 19.216], [-19.422, 20.995, 19.306], [-9.746, 14.118, 22.194], [-12.308, 15.93, 22.194], [-14.871, 17.742, 22.194], [-17.433, 19.554, 22.194], [-19.996, 21.366, 22.194], [-11.988, 12.306, 22.194], [-14.55, 14.118, 22.194], [-17.113, 15.93, 22.194], [-19.676, 17.742, 22.194], [-22.238, 19.554, 22.194], [-10.066, 10.947, 25.127], [-12.628, 12.759, 25.127], [-15.191, 14.571, 25.127], [-17.754, 16.383, 25.127], [-20.316, 18.195, 25.127], [-9.105, 13.666, 25.127], [-11.668, 15.478, 25.127], [-14.23, 17.29, 25.127], [-16.793, 19.102, 25.127], [-19.355, 20.914, 25.127]]}, "run_times": ["search of a film's placings with PET-MAD (112 atoms): 134 s on 16 vCPUs (AMD EPYC).", "r²SCAN+rVV10 relaxation of a slab, 5 runs (40 to 112 atoms): 92 to 934 s each on 16 vCPUs (AMD EPYC, Intel Xeon).", "r²SCAN+rVV10 levels of a slab (112 atoms): 52 s on 16 vCPUs (AMD EPYC)."]}